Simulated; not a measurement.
{"series": "OH* → H* + O* on δ-Ni₂Si(100)", "what_changes": "the layer that covers the face", "about": "These values are gathered from the members' own records, and the series may have further members that aren't given here. A pair of members is compared in the methods that have both. The methods disagree on it if two put it in opposite orders, each by more than any stated margin, and it's otherwise too close to tell if one is within that margin. Signs are counted likewise. A percentage is null where the mean size is within the margin. Agreement between methods doesn't show that they're right.", "quantities": [{"quantity": "the top above the reactants, in eV", "methods_and_checks": ["Plane-wave PAW DFT. rev-vdW-DF2 made the structures and vibrations, from starts that learned potentials proposed, and r²SCAN+rVV10, optB88-vdW and RPBE are single points on those structures. optB88-vdW is close kin to rev-vdW-DF2, so their agreement shows little. RPBE has no dispersion, so it binds large fragments too weakly, to the slab and to each other. A star marks what is adsorbed. Energies are electronic, with no zero-point energy unless they say so. PET-MAD ran with D3 dispersion. A covered cell keeps its whole layer, and no barrier to getting through that is counted. Against 15 barriers of small molecules on Ru, Rh, Ir and NiAl, derived from measurements (three are those of functionals that match molecular beams, one of them RPBE), the mean absolute error was 0.41 eV (46% of the mean size) in rev-vdW-DF2, 0.50 (55%) in r²SCAN+rVV10, 0.35 (39%) in optB88-vdW and 0.16 (18%) in RPBE. On average rev-vdW-DF2 put the 7 from the gas 0.56 eV (77%) too low, the 5 splittings on the surface 0.29 eV (31%) too low and the 3 recombinations 0.28 eV (22%) too high. In rev-vdW-DF2, 29 differences between them of over 0.2 eV (0.87 on average) were 58% off, and 86% had the right sign. So rev-vdW-DF2 missed our pass mark (0.2 eV and 25%, with differences under 50% off and 85% right in sign). RPBE met it. Trends between faces are barely tested. No measured case had a halogen, a precursor or a large ligand, or was on Mo or a silicide. That check is of clean faces. Among spectators only two values were checked, water's binding among O on Ru and CO's barrier to burning among O on Rh (with 0.44 of a layer, against the measured 0.5), and the mean absolute error was 0.18 eV (20% of the mean size) in rev-vdW-DF2, 0.33 (37%) in r²SCAN+rVV10, 0.18 (21%) in optB88-vdW and 0.27 (30%) in RPBE. These are too few for a pass."], "members": [{"member": "none", "rev-vdW-DF2": 1.19, "r²SCAN+rVV10": 1.27, "optB88-vdW": 1.24, "RPBE": 1.28}, {"member": "Si*, 14 in the cell, or 13.4 a nm²", "note": "Its own record lists doubts.", "rev-vdW-DF2": 0.98, "r²SCAN+rVV10": 1.21, "optB88-vdW": 0.97, "RPBE": 1.21}], "agreement": {"margin": 0.05, "all methods but RPBE": {"on_each_member's_sign": {"agree": 2, "disagree": 0}, "on_each_pair's_order": {"agree": 1, "disagree": 0}}, "all methods": {"on_each_member's_sign": {"agree": 2, "disagree": 0}, "on_each_pair's_order": {"agree": 1, "disagree": 0}}, "r²SCAN+rVV10 against rev-vdW-DF2": {"on_each_member's_sign": {"agree": 2, "disagree": 0}, "on_each_pair's_order": {"agree": 1, "disagree": 0}, "mean_difference": 0.155, "mean_absolute_difference_as_percent_of_the_mean_size": 14.3, "mean_absolute_difference_in_changes_between_members_as_percent_of_their_mean_size": 71.4}, "optB88-vdW against rev-vdW-DF2": {"on_each_member's_sign": {"agree": 2, "disagree": 0}, "on_each_pair's_order": {"agree": 1, "disagree": 0}, "mean_difference": 0.02, "mean_absolute_difference_as_percent_of_the_mean_size": 2.8, "mean_absolute_difference_in_changes_between_members_as_percent_of_their_mean_size": 28.6}, "RPBE against rev-vdW-DF2": {"on_each_member's_sign": {"agree": 2, "disagree": 0}, "on_each_pair's_order": {"agree": 1, "disagree": 0}, "mean_difference": 0.16, "mean_absolute_difference_as_percent_of_the_mean_size": 14.7, "mean_absolute_difference_in_changes_between_members_as_percent_of_their_mean_size": 66.7}}}]}